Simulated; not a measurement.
{"formula": "Ba2MgAs2", "space_group": "Cmc2_1", "property": "surface energy and band edges", "of": {"face": "(1 0 0)", "termination": "Ba2MgAs2, with Ba2MgAs2 at 2.29 Å beneath it as cut"}, "method": {"name": "r²SCAN+rVV10 on a slab, with HSE06 for the band edges that are marked so", "program": "dft", "known_error": "In our tests on ten faces, ionisation energies were on average 0.4 eV off in HSE06 and 0.8 in r²SCAN, and up to 1.1 and 1.7 too low (MgO), and seven faces' affinities 0.3 and 0.4 eV off on average, and up to 0.9 and 1.2; the surface energy is untested."}, "notes": ["The band edges are the crystal's own, and leave out the face's states in the gap.", "The cut breaks 11.4 Ba–As (3.27 to 3.43 Å) and 2.8 Mg–As (2.70 Å) bonds per nm², for the two new faces together.", "The slab is bare and stoichiometric. A learned potential (PET-OMat) chose its cut and starting positions, from which r²SCAN+rVV10 relaxed it, with its middle held. A reconstruction may have been missed.", "The remaining notes are on the crystal's structure and ground state.", "The gap in r²SCAN+rVV10 is typically 20 to 30% too narrow, by our tests."], "structure": {"cell": {"a": 4.58, "b": 17.3, "c": 8.138}, "sites": [["Ba", "4a", 0, 0.0422, 0], ["Ba", "4a", 0, 0.2037, 0.3275], ["Mg", "4a", 0, 0.4072, 0.1411], ["As", "4a", 0, 0.168, 0.7135], ["As", "4a", 0, 0.4437, 0.8031]], "relaxed_in": "r²SCAN+rVV10", "starting_structure": "a calculated one from the Open Quantum Materials Database", "slab": {"atoms": 80, "thickness_A": 18.3, "surface_cell": {"a": 8.14, "b": 17.3, "gamma": 90.0}}}, "values": {"surface_energy_J_per_m2": 0.95, "ionisation_energy_eV": 3.6, "electron_affinity_eV": 2.43, "ionisation_energy_hse06_eV": 3.73, "electron_affinity_hse06_eV": 2.27, "gap_at_face_eV": 0.84, "filled_surface_states_above_valence_top_eV": 0.19, "empty_surface_states_below_conduction_bottom_eV": 0.13, "tensile_surface_stress_averaged_over_directions_N_per_m": 0.0, "outer_atoms_move_out_from_slab_middle_A": {"Ba": {"least": -0.18, "greatest": 0.01}, "As": {"least": -0.17, "greatest": 0.0}, "Mg": -0.08}}, "ground_state": {"method": "r²SCAN+rVV10", "program": "dft", "energy_above_hull_meV_per_atom": 0, "magnetic_order": "none"}, "run_times": {"this_property": ["The learned potential PET-OMat, first guess at the structure, which DFT may not use (10 atoms): 12 s on 4 vCPUs (AMD EPYC).", "The learned potential PET-OMat, screening and relaxations of candidate slabs, 3 runs (at most 128 atoms): from 38 s (1 face) to 2.9 min (14 faces) on 16 vCPUs, summing to 4.3 min.", "r²SCAN+rVV10 relaxation in a fixed cell, 6 runs (cell with vacuum): from 17 s (20 atoms, 8 k-points, 5 steps) to 1.7 min (80 atoms, 6 k-points, 5 steps) on 16 vCPUs (AMD EPYC), summing to 4.1 min.", "r²SCAN+rVV10 single point, 7 runs (cell with vacuum): from 12 s (30 atoms, 4 k-points) to 74 s (80 atoms, 8 k-points) on 16 vCPUs (AMD EPYC), summing to 3.5 min.", "r²SCAN+rVV10 single point, 5 runs: from 11 s (10 atoms, 45 k-points) to 36 s (20 atoms, 15 k-points, cell with vacuum) on 4 vCPUs (AMD EPYC), summing to 1.7 min.", "r²SCAN+rVV10 single point with band energies, 3 runs (cell with vacuum): from 40 s (30 atoms, 15 k-points, bands at 22 k-points) to 4.0 min (80 atoms, 8 k-points, bands at 14 k-points) on 16 vCPUs (AMD EPYC), summing to 5.8 min.", "r²SCAN+rVV10 single point with band energies, 2 runs (10 atoms, bands at 1 k-point): 10 s (48 k-points) and 11 s (36 k-points) on 4 vCPUs (AMD EPYC).", "HSE06 single point with band energies (10 atoms, 48 k-points, bands at 2 k-points): 43 s on 16 vCPUs (AMD EPYC).", "HSE06 single point, 3 runs (cell with vacuum): from 47 s (20 atoms, 6 k-points) to 1.7 min (50 atoms, 2 k-points) on 16 vCPUs (AMD EPYC), summing to 3.4 min.", "Together these used 6.0 vCPU-hours.", "These runs were for 3 cuts of its faces together."]}}